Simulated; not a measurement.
{"formula": "Sr2CoO2Cl2", "space_group": "I4/mmm", "property": "band gap", "method": {"name": "HSE06, without phonons or spin–orbit coupling", "program": "dft", "known_error": "In our tests on 44 magnetic insulators of 3d metals, HSE06 missed the measured gap, mostly an edge of absorption, by 0.7 eV on average, and was usually too wide."}, "notes": ["Whether the gap is direct is judged in the zone of the magnetic cell, which is twice as large as the crystal's primitive cell and folds its bands.", "Excitations within a partly filled d shell can absorb light far below this gap.", "The remaining notes are on the crystal's structure and ground state.", "r²SCAN+U can choose the wrong magnetic order, or give one to a crystal that really has none."], "structure": {"cell": {"a": 4.057, "c": 15.214}, "sites": [["Sr", "4e", 0, 0, 0.3927], ["Co", "2a", 0, 0, 0], ["O", "4c", 0, 0.5, 0], ["Cl", "4e", 0, 0, 0.1799]], "relaxed_in": "r²SCAN+U (U = 2.3 eV on Co)", "starting_structure": "a calculated one from the Materials Project"}, "values": {"band_gap_eV": 4.08, "gap_type": "indirect", "least_direct_gap_eV": 4.22, "sizes_of_the_largest_moments_within_atomic_spheres_μB": {"Co": 2.52}}, "ground_state": {"method": "r²SCAN+U", "program": "dft", "energy_above_hull_meV_per_atom": 0, "band_gap_eV": 2.88, "magnetic_order": "antiferromagnetic"}, "run_times": {"this_property": ["HSE06 single point with band energies (14 atoms, 36 k-points, bands at 4 k-points, spin-polarised): 29 s on 16 vCPUs (AMD EPYC)."]}}